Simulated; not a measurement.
{"formula": "Cs2Ca3Cl8", "space_group": "C2/m", "property": "refractive index and optical absorption", "method": {"name": "r²SCAN+rVV10 by independent particles, moved to HSE06's gap, without excitons, local fields, phonons or spin–orbit coupling", "program": "dft", "known_error": "In our tests on 54 crystals with direct gaps over 1.2 eV, it missed the refractive index measured below the gap by 3% on average, while Abbe numbers were about a quarter too high, and absorption near the edge was often only half the measured."}, "notes": ["The onsets rest on HSE06's gap, which is too narrow in such halides, and leave out excitons, which lower a real edge and so take back part of that error. In our tests on five, that gap lay from 1.5 eV under the measured edge of absorption to 0.3 above it.", "The remaining notes are on the crystal's structure and ground state.", "The gap of a halide in r²SCAN+rVV10 is typically 25 to 35% too narrow, by our tests."], "structure": {"cell": {"a": 16.359, "b": 8.241, "c": 7.076, "beta": 108.06}, "sites": [["Cs", "4i", 0.2675, 0, 0.83], ["Ca", "2a", 0, 0, 0], ["Ca", "4h", 0, 0.2586, 0.5], ["Cl", "4i", 0.0928, 0, 0.4002], ["Cl", "4i", 0.3931, 0, 0.5308], ["Cl", "8j", 0.0956, 0.226, 0.888]], "relaxed_in": "r²SCAN+rVV10", "starting_structure": "a calculated one from the Alexandria database"}, "values": {"refractive_index_at_long_wavelengths": 1.58, "electronic_permittivity": 2.5, "refractive_index_at_589_nm": 1.6, "birefringence_at_long_wavelengths": 0.005, "birefringence_at_589_nm": 0.005, "abbe_number": 47, "onset_of_direct_absorption_at_1_per_μm_eV": 6.75, "onset_above_band_gap_eV": 0.17, "onset_of_direct_absorption_at_10_per_μm_eV": 7.43, "direct_absorption_at_589_nm_per_μm": 0, "efficiency_of_an_ideal_solar_cell_0.5_μm_thick_by_direct_absorption_percent": 0.0}, "ground_state": {"method": "r²SCAN+rVV10", "program": "dft", "energy_above_hull_meV_per_atom": 57, "magnetic_order": "none"}, "notes_on_the_results": {"notes": ["Every transition is moved up by 0.79 eV, which makes the least direct gap 6.69 eV, as in HSE06. The band gap in HSE06 is 6.58 eV, and without phonons nothing is absorbed between the two.", "The transition across r²SCAN+rVV10's least direct gap, at Γ, is allowed: its Kane energy 2|p|²/m is 1.10 eV, as a mean over polarisations. Another strong transition lies only 0.04 eV higher, and isn't counted.", "Some polarisation reaches 1 per μm at 6.71 eV, and at 6.86 eV all of them do, a spread of 0.15 eV. The first polarisation lies along b and the last at 29° from a, 90° apart.", "Up to 14 eV, the mean ε₂, smoothed by 0.1 eV, has a peak of 3.9 at 10.0 eV."]}, "run_times": {"this_property": ["HSE06 single point with band energies (13 atoms, 15 k-points, bands at 6 k-points): 24 s on 16 vCPUs (Intel Xeon).", "r²SCAN+rVV10 single point with independent-particle optics (13 atoms, 48 k-points, 151 bands, k·p interpolation between the k-points): 2.1 min on 4 vCPUs (Intel Xeon).", "r²SCAN+rVV10 single point with independent-particle optics (13 atoms, 48 k-points, 1 k-point for the optics, 62 empty bands): 70 s on 4 vCPUs (Intel Xeon).", "Together these used 20 vCPU-minutes."]}}